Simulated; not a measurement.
{"formula": "CsMoO2(NO3)3", "space_group": "C2", "property": "point defect", "of": {"defect": "Cs vacancy", "site": ["Cs", "2b", 0, 0.3918, 0.5]}, "method": {"name": "r²SCAN supercell at one k-point, searched from several starting structures in PBEsol, corrected for its size, and set against HSE06's band edges", "program": "VASP 6.6.1, with our DFT code for the band edges and the permittivity, and pydefect 0.10.1 for the correction"}, "notes": ["The remaining notes are on the crystal's structure and ground state.", "In a wide-gap oxide of Ti, V, Nb, Ta, Mo or W, the gap in r²SCAN is typically 0 to 15% below the measured edge of absorption, by our tests."], "caution": "Some of these results are doubtful; see the notes after them.", "values": {"stable_charges": null, "transition_levels": null, "formation_energy_with_fermi_level_at_valence_band_top_eV": null, "formation_energy_with_fermi_level_in_mid_gap_eV": null}, "structure": {"cell": {"a": 13.052, "b": 8.397, "c": 10.012, "beta": 114.56}, "sites": [["Cs", "2a", 0, 0, 0], ["Cs", "2b", 0, 0.3918, 0.5], ["Mo", "4c", 0.1951, 0.8877, 0.7113], ["N", "4c", 0.1243, 0.5866, 0.2161], ["N", "4c", 0.1535, 0.0261, 0.4169], ["N", "4c", 0.1765, 0.3521, 0.958], ["O", "4c", 0.0386, 0.6616, 0.1844], ["O", "4c", 0.0938, 0.2954, 0.8605], ["O", "4c", 0.0919, 0.9415, 0.7615], ["O", "4c", 0.115, 0.1327, 0.3281], ["O", "4c", 0.1363, 0.0444, 0.5402], ["O", "4c", 0.1458, 0.4621, 0.2998], ["O", "4c", 0.1543, 0.7141, 0.6192], ["O", "4c", 0.1939, 0.2998, 0.0955], ["O", "4c", 0.1997, 0.6189, 0.1718], ["O", "4c", 0.2029, 0.9084, 0.4047], ["O", "4c", 0.2422, 0.4457, 0.9457]], "relaxed_in": "r²SCAN", "starting_structure": "a calculated one from the Materials Project"}, "ground_state": {"method": "r²SCAN", "program": "our DFT code", "energy_above_hull_meV_per_atom": 0, "magnetic_order": "none"}, "notes_on_the_results": {"notes": ["Charges from +1 to −1 were calculated, in a supercell of 96 atoms whose images lie 10.0 Å apart. There, at one mean-value k-point, away from Γ, VASP relaxed six defect structures with PBEsol, and then, with r²SCAN, the best at each charge that the defect held. A relaxation stops, often at its first step in the second functional, once it is predicted to gain under 4 meV more in the first or 8 meV in the second, and that gain is counted. One that runs out of steps may have up to 50 meV left. The size correction (after Kumagai and Oba) uses a static permittivity of 4.5 to 7.7 by axis. Of two sites it is on the one that is lowest at a charge of −1, by 0.07 eV in PBEsol. Its other charges were started only there, and on another site its levels may differ.", "The band edges are HSE06's, by our DFT code, 4.4 eV apart. Aligned by the mean electrostatic potential, HSE06's valence-band top lies 0.93 eV below r²SCAN's, and its conduction-band bottom 0.42 eV above r²SCAN's, whose gap is 3.06 eV with the supercell's settings. Unless it is said below, a deep level stays put while those edges move, so its depth changes by that edge's shift.", "The defect's levels aren't settled, since at a charge of +1 and 0 a run didn't finish or didn't settle.", "The study goes on without counting those runs of the defect, so none of the numbers below is settled. That leaves no calculated state at a charge of +1, though one there may be stable. It may lie far lower, so any formation energy below may be far too high, and any charge beyond those that were calculated is a guess. As the Fermi level rises through the gap, the defect's charge goes from 0 to −1. (0/−1) lies 1.98 eV above the valence-band top and 2.43 eV below the conduction-band bottom: its hole traps itself on a pair of O that were 2.19 Å apart. That comes from the closed shell's own orbital, counted from the band edge, which avoids the self-interaction that spreads such a carrier. This level moves with that edge, so HSE06's shift is no part of its depth.", "At a charge of −1, its 12 nearest O (at first 3.29 to 3.59 Å away) move about 0.1 Å outwards, and its 2 nearest N (at first 3.94 Å away) move about 0.15 Å outwards. At a charge of 0 the defect has the trapped hole. It is shared by two O, which close from 2.19 to 2.06 Å and hold 46% of its orbital each.", "Formation energy, not settled: 1.09 eV with the Fermi level in mid-gap (1.32 eV at the valence-band top and −1.11 eV at the conduction-band bottom), with a chemical potential, counted from the element at 0 K, of −4.73 eV for Cs, in equilibrium with solid CsNO₃ and solid MoO₃ from the Materials Project. By these energies the crystal can't form from N₂ and O₂ at 1000 K and 1 bar (−1.03 eV for N and −1.10 eV for O), so the growth that needs the least of those gases is taken, whether or not it is the best. Where the energy is below zero, the defect would form until it had moved the Fermi level.", "At a charge of 0 the defect can capture an electron from the conduction-band bottom, which frees 2.43 eV. Its luminescence isn't settled, since its levels aren't, so these numbers are only for information. The atoms then move, by 6.9 amu^½ Å in mass-weighted distance, and give 1.55 eV to phonons, so the emission peaks at 0.88 eV. Of that relaxation, 0.36 eV is the correction for the cell's size, mostly for the ions' polarisation beyond it. The motion and its forces are only those within the cell. By the forces that set off that motion, the phonons' mean energy is 90 meV, and so the Huang–Rhys factor is 17. That makes the band 0.88 eV wide at half its height in the cold, and 0.91 eV at 300 K. The two states' parabolas cross 0.13 eV up, which is the classical barrier to capture without light. Any error in HSE06's gap passes into these energies.", "At a charge of +1 and 0 at least one starting structure didn't settle, or rearranged the whole cell, and is left out."], "on_the_method": {"known_error": "This sort of defect wasn't checked systematically, but donors' levels deeper than 0.1 eV were 0.4 eV from measured ones on average, and anion vacancies' 0.6 eV; formation energies were 0.5 eV off for Schottky and Frenkel pairs, nearly all in halides, and a like calculation of neutral oxygen vacancies was 0.8 eV off."}}, "run_times": {"this_property": ["Our DFT code, r²SCAN single point (32 atoms, 18 k-points): 29 s on 4 vCPUs (Intel Xeon).", "Our DFT code, HSE06 single point with band energies (32 atoms, 12 k-points, bands at 2 k-points): 4.9 min on 16 vCPUs (Intel Xeon).", "Our DFT code, r²SCAN single point with band energies (32 atoms, 45 k-points, bands at 4 k-points): 18 s on 16 vCPUs (Intel Xeon).", "Our DFT code, r²SCAN DFPT Γ-point phonons, permittivity and Born charges with their ground state (32 atoms, 18 k-points, further k-points of its own for the field's response): 66 s on 16 vCPUs (AMD EPYC).", "pydefect, finite-size charge corrections, 12 runs: 2 to 4 s each on 4 vCPUs (AMD EPYC), summing to 36 s.", "Its runs, timed or not, include those on the perfect crystal, and any on an element, but not those behind its hull of competing phases."]}}